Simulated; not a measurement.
{"formula": "VNiPt", "space_group": "Pmmm", "property": "Bader charges", "method": {"name": "r²SCAN, with Bader's analysis of the density", "program": "our DFT code", "known_error": "In our tests on over 100 crystals, our DFT code's and VASP's mean charges of an element differed by 0.01 e in the median, and by about 0.3 e at most, in perchlorates, where our DFT code's match a calculation with all the electrons."}, "notes": ["Sites are numbered by element in the order of the structure's list, and are given only where an element's atoms differ by 0.05 e or more.", "A Bader charge is not an oxidation state: in a salt it's usually smaller, and in an alloy it also counts how the atoms share the space.", "Our own script averages the atoms' charges, and gives any maximum of the density on a bond between two like atoms of a non-metal or metalloid to those atoms.", "Electrons between the atoms, as in an electride, count as an atom's unless the density has a maximum there.", "The values leave out spin–orbit coupling."], "caution": "The crystal's structure or ground state is in some doubt; see the notes after the results.", "structure": {"cell": {"a": 2.676, "b": 3.591, "c": 8.024}, "sites": [["V", "1a", 0, 0, 0], ["V", "1h", 0.5, 0.5, 0.5], ["Ni", "2q", 0, 0, 0.3479], ["Pt", "2t", 0.5, 0.5, 0.1749]], "relaxed_in": "r²SCAN", "starting_structure": "a calculated one from the Open Quantum Materials Database"}, "values": {"mean_charges_e": {"V": 1.19, "Ni": -0.25, "Pt": -0.94}, "charges_of_unlike_sites_e": {"V1": 1.27, "V2": 1.11}, "mean_basin_volumes_Å3": {"V": 9.3, "Ni": 11.7, "Pt": 17.5}}, "ground_state": {"method": "r²SCAN", "program": "our DFT code", "energy_above_hull_meV_per_atom": 39, "magnetic_order": "ferromagnetic", "kind_of_order_is_decided_in_this_method": false}, "notes_on_the_results": {"notes": ["The remaining notes are on the crystal's structure and ground state.", "Another structure of this formula, one from OQMD in space group Imm2, lies 11 meV per atom below the crystal.", "The magnetic order is undecided, since the lowest states are too close to rank with confidence. DFT often gives a metal weak moments that the real one lacks, so this one's may not be real."]}, "run_times": {"this_property": ["Our DFT code, r²SCAN single point with Bader charges (6 atoms, 1,120 k-points, spin-polarised): 2.5 min on 4 vCPUs (AMD EPYC)."]}}